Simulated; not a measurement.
{"formula": "NdVO4", "space_group": "I4_1/amd", "property": "quasiparticle band gap", "method": {"name": "G₀W₀ from r²SCAN with our DFT code's correction for the incomplete basis, without phonons or spin–orbit coupling", "program": "Our DFT code, with the basis correction from", "known_error": "In our tests on 28 compounds of Ti, V or Cr, G₀W₀ from r²SCAN with the basis correction and the self-energy's diagonal alone missed 9 measured band gaps by 0.3 eV on average (by 6% in the median) and by 0.9 at worst, and was too wide in 7 and too narrow in 2. It lay from 0.27 eV below to 2.61 eV above the 19 measured optical gaps, which excitons can lower, and differed from them by 32% in the median. Spin–orbit coupling was included in 24 of those tests."}, "notes": ["Excitons absorb light below this gap: by some tens of meV in a covalent semiconductor, by up to several tenths of an eV in an oxide, and by 1 to 4 eV where molecular ions or separate groups, such as NO₂⁻ or VO₄³⁻, hold them.", "Coordinates of k are in the reciprocal axes of the conventional cell.", "The remaining notes are on the crystal's structure and ground state.", "Nd is calculated as trivalent, with its 4f electrons held in the core, so their moment and levels are left out. Its PAW file is pslibrary's, regenerated with an added f projector that was set by agreement with VASP."], "caution": "Some of these results are doubtful; see the notes after them.", "structure": {"origin_choice": 2, "cell": {"a": 7.362, "c": 6.437}, "sites": [["Nd", "4a", 0, 0.75, 0.125], ["V", "4b", 0, 0.25, 0.375], ["O", "16h", 0, 0.0707, 0.2062]], "relaxed_in": "r²SCAN", "starting_structure": "a measured one from the Crystallography Open Database"}, "values": {"band_gap_eV": 4.96, "gap_type": "direct, or nearly so", "valence_top_at": "Γ", "conduction_bottom_at": "Γ", "least_direct_gap_eV": 4.96, "numerical_error_eV": 0.25, "quasiparticle_weight_at_valence_top": 0.75, "quasiparticle_weight_at_conduction_bottom": 0.77, "gap_between_the_same_states_in_r²SCAN_eV": 3.38, "gap_between_the_same_states_with_bare_exchange_eV": 15.2}, "measured": ["Measured: band gap 3.72 eV (optical absorption).", "Measured: optical gap 3.72 eV (zircon, single crystal, 298 K, direct, optical absorption).", "Measured: optical gap 3.72 eV (zircon, single crystal, 298 K, UV-vis absorption)."], "ground_state": {"method": "r²SCAN", "program": "our DFT code", "energy_above_hull_meV_per_atom": 0, "band_gap_eV": 3.38, "magnetic_order_without_4f_moments": "none"}, "notes_on_the_results": {"notes": ["Other k-points, in another valley or along a flat band, lie so near an edge in energy that whether the gap is direct is too close to tell. Taken at face value, the valence band is 0.02 eV lower at a point near k = (0, 0, 0.29) than at Γ.", "On 64 k-points, with the screening and the empty bands cut off at 100 eV, G₀W₀'s gap is an unconverged 5.22 eV between the final edge states. Extrapolating the mesh, from 32 and 64 points, changes that by 0.00 eV. Our DFT code's own correction for the incomplete basis, taken from two further runs on that finer mesh, one without it and one with it and with the program's own choice of bands and screening cutoff, changes it by −0.26 eV. The numerical error is about ±0.25 eV, mostly from the basis. The basis's share of that error isn't measured for this crystal, but is taken as 40% of the correction, and at least 0.25 eV.", "The compact d levels of V converge very slowly with the basis in GW, so where they form a band edge, the gap rests on our DFT code's correction for that basis, and may be off by a few tenths of an eV. Its accuracy isn't established for V, where the error may be larger.", "The 4f electrons of Nd are held in the core, so this is the gap between the other bands, and any 4f level inside it is missed.", "As is usual, this G₀W₀ takes only the self-energy's diagonal, and linearises the quasiparticle equation. The weights Z are from the runs without the basis correction.", "Our DFT code gives the quasiparticle levels and their correction for the basis, and our own scripts extrapolate them in k-points and interpolate them onto a denser mesh of k-points.", "The remaining notes are on the crystal's structure and ground state.", "An estimate puts this formula's other structure higher. It rests on a stored DFT result in our DFT code's r²SCAN+rVV10, shifted by a fit to the scale of our DFT code's r²SCAN. Only the shift depends on a structure that a learned potential relaxed."]}, "run_times": {"this_property": ["Our DFT code, G₀W₀@r²SCAN quasiparticle energies with their ground state (12 atoms, 32 k-points, 444 bands, 100 eV screening cutoff): 52 s on 4 vCPUs (Intel Xeon).", "Our DFT code, G₀W₀@r²SCAN quasiparticle energies with their ground state (12 atoms, 4×4×4 k-mesh, 444 bands, 100 eV screening cutoff): 42 s on 16 vCPUs (Intel Xeon).", "Our DFT code, r²SCAN single point with band energies (12 atoms, 45 k-points, bands at 10 k-points): 5 s on 4 vCPUs (AMD EPYC).", "Our DFT code, G₀W₀@r²SCAN quasiparticle energies without the basis correction, with their ground state (12 atoms, 4×4×4 k-mesh, 444 bands, 100 eV screening cutoff): 98 s on 4 vCPUs (Intel Xeon).", "Our DFT code, G₀W₀@r²SCAN quasiparticle energies with the basis correction, with their ground state (12 atoms, 4×4×4 k-mesh, 316 bands, 100 eV screening cutoff): 1.7 min on 4 vCPUs (Intel Xeon).", "Together these used 28 vCPU-minutes."]}}